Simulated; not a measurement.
{"material": "HfO2 with Y on 3.12% of the cation sites and F on 1.56% of the anion sites, stress-free", "series": ["Fluorite oxides with 1 Y on cation sites and 1 F on anion sites, in a cell of 32 formula units, stress-free: the host changes", "HfO2 with 1 X on cation sites and 1 F on anion sites, in a cell of 32 formula units, stress-free: the element X changes", "HfO2 with 1 Y on cation sites and 1 X on anion sites, in a cell of 32 formula units, stress-free: the element X changes", "HfO2 with n Y on cation sites and n F on anion sites, in a cell of 32 formula units, stress-free: the number n changes"], "method": "Plane-wave PAW DFT in our DFT code, with static nuclei, in a neutral periodic cell of 32 formula units, Hf31YO63F. Structures were searched with the learned potential PET-MAD, which also proposed the steps, and relaxed on r²SCAN+rVV10's forces at the k-point (¼, ¼, ¼). Values in r²SCAN, PBEsol and LDA are each relaxed again in that functional, on its own lattice, and HSE06's are single points on the r²SCAN+rVV10 structures. Energies, gaps and charges are taken on four k-points that include Γ, after a search for lower electronic states, which also tries spin in the main method, and in the others if the gap is narrow. A gap is between the last filled and the first empty level there, a defect's included. The smooth cutoff is centred at 570 eV, or 510 eV in HSE06. The cell's edges are free and its angles held, but for the monoclinic phase's own. The polar phase's long axis is a, its polar and spacer layers alternate along b, and its polar axis is c. Space groups are those of the pure oxides. Each phase was tested for a plateau by relaxing its atoms further, towards 0.001 eV/Å, and then its cell if they moved, and any fall of over 0.5 meV per formula unit was kept. The cations are in one fixed quasi-random arrangement. Coordinations are Hoppe's effective ones, with their weighted bond lengths. PET-MAD tried each compensating vacancy or guest anion on each site in turn, separately in each stress-free phase. The search for the tetragonal phase leans against forms in which Hf and Zr lose their eighth bond, and of two searches for a sevenfold phase, one that keeps it whole is preferred to one that half collapses. Two cells' levels are lined up by the mean electrostatic potential at their O atoms. There is no vibrational, surface or interface energy.", "known_errors": ["The checks against measurements give mean differences, for r²SCAN+rVV10 unless another method is named. Our marks were set beforehand. A value's is in brackets, and changes between compositions or stresses have to be within 50% of their size, with 80% going the right way.", "The polar phase's lattice constants, against measured ones of HfO2 with Ce, Y or Zr and of ZrO2: 0.6% off on 16 values (mark 1%). This met our marks.", "The HSE06 gap, against a film of Hf0.5Zr0.5O2: 6% too high on 1 value (mark 10%). This met our marks.", "The tetragonal phase's energy over the monoclinic's at 0 K, against the heats of that change in hot HfO2 and ZrO2: 28% too high on 2 values (mark 30%); the change is 98% off. This missed our marks.", "Whether the dopants with which one lab found a high remanent polarisation (Y, La, Sr, Ba, Nd, Sm and Er) favour polar over monoclinic HfO2, at 6.25%, more than those with a low one (Al, Ga, In, Mg, Co and Ni): 42 of 42 pairs go the right way. This met our marks. The order within either group wasn't tested.", "Which way HfO2's phases move with more Y, Sr, Ba, Mg or Ce, against experiment: 5 of 6 go the right way. This met our marks. The wrong one is Mg's.", "Other dopants weren't checked, nor the effects of vacancies or strain.", "VASP's r²SCAN+rVV10 differs by 6% on 23 energies (of 36 meV per formula unit on average).", "In undoped crystals, on 33 energies (of 47 meV per formula unit on average), the differences from the RPA are 6% for r²SCAN+rVV10, 33% for r²SCAN, 13% for PBEsol, 35% for LDA and 50% for HSE06.", "A doped cell's stress-free phases are searched twice, the second time harder. So a lower form may remain.", "Another quasi-random arrangement of the dopants changed 84 energies between phases by 24% on average, and 28 meV per formula unit at most."], "doubts": ["Some of these results are doubtful; see the notes after them."], "energy_over_the_polar_phase_meV_per_formula_unit": {"monoclinic (P2₁/c)": {"r²SCAN+rVV10": -40.7, "r²SCAN": -58.0, "PBEsol": -57.4, "LDA": -46.1, "HSE06": -66.2, "methods_agree_on_the_sign": "yes"}, "antipolar orthorhombic (Pbca)": {"r²SCAN+rVV10": -18.2, "r²SCAN": -14.4, "PBEsol": -15.2, "LDA": -17.1, "HSE06": -11.8, "methods_agree_on_the_sign": "yes"}, "tetragonal (P4₂/nmc)": {"r²SCAN+rVV10": 78.6, "PBEsol": 72.8, "LDA": 65.6, "HSE06": 75.0, "methods_agree_on_the_sign": "yes among these, but there is no value in r²SCAN"}, "non-polar orthorhombic (Pbcn)": {"r²SCAN+rVV10": 72.5, "r²SCAN": 28.0, "PBEsol": 68.5, "LDA": 128.2, "HSE06": 3.7, "methods_agree_on_the_sign": "yes"}}, "lowest_of_these": {"r²SCAN+rVV10": "monoclinic", "r²SCAN": "monoclinic", "PBEsol": "monoclinic", "LDA": "monoclinic", "HSE06": "monoclinic"}, "changes": {"from": "HfO2, stress-free", "the monoclinic (P2₁/c) phase's energy over the polar phase's, in meV per formula unit": {"r²SCAN+rVV10": 3.5, "r²SCAN": 3.7, "PBEsol": 3.4, "LDA": 3.5, "HSE06": 3.1, "methods_agree_on_the_sign": "yes"}, "the antipolar orthorhombic (Pbca) phase's energy over the polar phase's, in meV per formula unit": {"r²SCAN+rVV10": 1.6, "r²SCAN": 1.6, "PBEsol": 1.5, "LDA": 1.5, "HSE06": 1.6, "methods_agree_on_the_sign": "too close to tell"}, "the tetragonal (P4₂/nmc) phase's energy over the polar phase's, in meV per formula unit": {"r²SCAN+rVV10": -2.7, "PBEsol": -2.5, "LDA": -2.7, "HSE06": -2.2, "methods_agree_on_the_sign": "yes among these, but there is no value in r²SCAN"}, "the non-polar orthorhombic (Pbcn) phase's energy over the polar phase's, in meV per formula unit": {"r²SCAN+rVV10": 6.6, "r²SCAN": 7.6, "PBEsol": 5.9, "LDA": 5.2, "HSE06": 7.8, "methods_agree_on_the_sign": "yes"}, "the polar phase's gap, in eV": {"r²SCAN+rVV10": -0.04, "r²SCAN": -0.03, "PBEsol": -0.03, "LDA": -0.03, "HSE06": -0.03, "methods_agree_on_the_sign": "too close to tell"}, "the polar phase's last filled and first empty levels, in eV": {"HSE06": [-0.01, -0.04]}}, "phases": {"polar orthorhombic (Pca2₁)": {"search": "PET-MAD relaxed 91 starts, of which 91 kept this phase, and r²SCAN+rVV10 refined 9.", "r²SCAN+rVV10": {"a_b_c_A": [5.239, 5.029, 5.057], "volume_per_cation_site_A3": 33.31, "by_element": {"Y": {"coordination": 6.9, "bond_A": 2.244, "bader_charge_e": 2.26}, "Hf": {"coordination": 6.8, "bond_A": 2.132, "bader_charge_e": 2.73}, "O": {"coordination": 3.4, "bond_A": 2.133, "bader_charge_e": -1.37}, "F": {"coordination": 3.0, "bond_A": 2.2, "bader_charge_e": -0.82}}, "mean_anion_shifts_from_fluorite_A": {"tetragonal_along_a": 0.351, "polar_along_c": 0.284, "antipolar_along_c": 0.285}, "rms_shift_from_the_pure_phase_A": 0.05}, "r²SCAN": {"a_b_c_A": [5.256, 5.04, 5.073]}, "PBEsol": {"a_b_c_A": [5.236, 5.028, 5.055]}, "LDA": {"a_b_c_A": [5.19, 4.987, 5.01]}, "gap_eV": {"r²SCAN+rVV10": 4.94, "r²SCAN": 4.95, "PBEsol": 4.35, "LDA": 4.34, "HSE06": 6.11}, "lowest_sites_found": [{"what": "F", "bonded_sites": ["Hf", "Hf", "Y"], "nearest_dopant_A": 2.0}]}, "monoclinic (P2₁/c)": {"search": "PET-MAD relaxed 91 starts, of which 91 kept this phase, and r²SCAN+rVV10 refined 10.", "r²SCAN+rVV10": {"a_b_c_A": [5.273, 5.104, 5.189], "angles_deg": [90.0, 90.0, 99.2], "volume_per_cation_site_A3": 34.46, "by_element": {"Y": {"coordination": 6.9, "bond_A": 2.237, "bader_charge_e": 2.25}, "Hf": {"coordination": 6.7, "bond_A": 2.127, "bader_charge_e": 2.72}, "O": {"coordination": 3.4, "bond_A": 2.129, "bader_charge_e": -1.36}, "F": {"coordination": 2.9, "bond_A": 2.184, "bader_charge_e": -0.81}}}, "r²SCAN": {"a_b_c_A": [5.305, 5.127, 5.188], "angles_deg": [90.0, 90.0, 99.4]}, "PBEsol": {"a_b_c_A": [5.282, 5.111, 5.181], "angles_deg": [90.0, 90.0, 99.6]}, "LDA": {"a_b_c_A": [5.226, 5.062, 5.147], "angles_deg": [90.0, 90.0, 99.5]}, "gap_eV": {"r²SCAN+rVV10": 4.61, "r²SCAN": 4.62, "PBEsol": 4.0, "LDA": 3.97, "HSE06": 5.73}, "last_filled_and_first_empty_levels'_shifts_from_the_polar_phase_eV": {"HSE06": [0.03, -0.34]}, "lowest_sites_found": [{"what": "F", "bonded_sites": ["Hf", "Hf", "Y"], "nearest_dopant_A": 2.0}]}, "antipolar orthorhombic (Pbca)": {"search": "PET-MAD relaxed 91 starts, of which 91 kept this phase, and r²SCAN+rVV10 refined 11.", "r²SCAN+rVV10": {"a_b_c_A": [5.227, 5.002, 5.061], "volume_per_cation_site_A3": 33.08, "by_element": {"Y": {"coordination": 7.0, "bond_A": 2.245, "bader_charge_e": 2.26}, "Hf": {"coordination": 6.8, "bond_A": 2.134, "bader_charge_e": 2.73}, "O": {"coordination": 3.5, "bond_A": 2.134, "bader_charge_e": -1.37}, "F": {"coordination": 3.0, "bond_A": 2.207, "bader_charge_e": -0.82}}}, "r²SCAN": {"a_b_c_A": [5.237, 5.017, 5.076]}, "PBEsol": {"a_b_c_A": [5.225, 5.001, 5.059]}, "LDA": {"a_b_c_A": [5.184, 4.959, 5.014]}, "gap_eV": {"r²SCAN+rVV10": 4.86, "r²SCAN": 4.85, "PBEsol": 4.26, "LDA": 4.25, "HSE06": 6.03}, "last_filled_and_first_empty_levels'_shifts_from_the_polar_phase_eV": {"HSE06": [-0.12, -0.2]}, "lowest_sites_found": [{"what": "F", "bonded_sites": ["Hf", "Hf", "Y"], "nearest_dopant_A": 2.0}]}, "tetragonal (P4₂/nmc)": {"search": "PET-MAD relaxed 91 starts, of which 90 kept this phase, and r²SCAN+rVV10 refined 17.", "r²SCAN+rVV10": {"a_b_c_A": [5.187, 5.058, 5.058], "volume_per_cation_site_A3": 33.18, "by_element": {"Y": {"coordination": 7.5, "bond_A": 2.275, "bader_charge_e": 2.27}, "Hf": {"coordination": 6.5, "bond_A": 2.136, "bader_charge_e": 2.74}, "O": {"coordination": 3.3, "bond_A": 2.139, "bader_charge_e": -1.37}, "F": {"coordination": 3.2, "bond_A": 2.244, "bader_charge_e": -0.82}}, "rms_shift_from_the_pure_phase_A": 0.07, "share_of_Hf_and_Zr_with_eight_bonds_of_those_that_vacancies_allow": 1}, "PBEsol": {"a_b_c_A": [5.177, 5.056, 5.056]}, "LDA": {"a_b_c_A": [5.109, 5.014, 5.014]}, "gap_eV": {"r²SCAN+rVV10": 5.17, "PBEsol": 4.54, "LDA": 4.45, "HSE06": 6.32}, "last_filled_and_first_empty_levels'_shifts_from_the_polar_phase_eV": {"HSE06": [-0.13, 0.09]}, "lowest_sites_found": [{"what": "F", "bonded_sites": ["Hf", "Hf", "Hf", "Y"], "nearest_dopant_A": 2.1}]}, "non-polar orthorhombic (Pbcn)": {"search": "PET-MAD relaxed 91 starts, of which 91 kept this phase, and r²SCAN+rVV10 refined 11.", "r²SCAN+rVV10": {"a_b_c_A": [5.714, 4.916, 5.213], "volume_per_cation_site_A3": 36.6, "by_element": {"Y": {"coordination": 5.9, "bond_A": 2.214, "bader_charge_e": 2.28}, "Hf": {"coordination": 5.8, "bond_A": 2.081, "bader_charge_e": 2.74}, "O": {"coordination": 2.9, "bond_A": 2.082, "bader_charge_e": -1.37}, "F": {"coordination": 2.9, "bond_A": 2.198, "bader_charge_e": -0.82}}}, "r²SCAN": {"a_b_c_A": [5.743, 4.917, 5.233]}, "PBEsol": {"a_b_c_A": [5.716, 4.918, 5.21]}, "LDA": {"a_b_c_A": [5.638, 4.899, 5.154]}, "gap_eV": {"r²SCAN+rVV10": 5.39, "r²SCAN": 5.34, "PBEsol": 4.76, "LDA": 4.81, "HSE06": 6.54}, "last_filled_and_first_empty_levels'_shifts_from_the_polar_phase_eV": {"HSE06": [-0.38, 0.05]}, "lowest_sites_found": [{"what": "F", "bonded_sites": ["Hf", "Hf", "Y"], "nearest_dopant_A": 2.0}]}}, "r²SCAN+rVV10_structure_of_the_polar_phase": {"cell_A": [[10.479, 0.0, 0.0], [0.0, 10.058, 0.0], [0.0, 0.0, 10.113]], "fractional_positions": {"Y": "0.0168 0.0146 0.0043", "Hf": "0.0168 0.0088 0.5000; 0.9842 0.2434 0.2514; 0.9844 0.2411 0.7501; 0.0159 0.5094 0.0005; 0.0178 0.5072 0.4973; 0.9840 0.7417 0.2517; 0.9864 0.7339 0.7396; 0.2343 0.0097 0.2523; 0.2338 0.0087 0.7504; 0.2668 0.2413 0.9991; 0.2661 0.2409 0.5006; 0.2344 0.5100 0.2488; 0.2339 0.5074 0.7511; 0.2674 0.7426 0.9996; 0.2681 0.7423 0.5001; 0.5170 0.0090 0.0001; 0.5172 0.0095 0.4996; 0.4833 0.2420 0.2499; 0.4838 0.2399 0.7496; 0.5137 0.5068 0.0005; 0.5161 0.5085 0.5003; 0.4832 0.7427 0.2505; 0.4835 0.7416 0.7498; 0.7349 0.0112 0.2488; 0.7343 0.0093 0.7487; 0.7657 0.2426 0.0005; 0.7666 0.2410 0.5004; 0.7335 0.5085 0.2517; 0.7330 0.5072 0.7500; 0.7578 0.7354 0.0022; 0.7653 0.7418 0.5005", "O": "0.1368 0.1512 0.1304; 0.1172 0.1459 0.3768; 0.1323 0.1436 0.6241; 0.1252 0.1545 0.8709; 0.0654 0.4143 0.1825; 0.1845 0.4104 0.4300; 0.0662 0.4112 0.6801; 0.1855 0.4144 0.9340; 0.1331 0.6475 0.1240; 0.1181 0.6455 0.3749; 0.1334 0.6443 0.6234; 0.1135 0.6453 0.8732; 0.0703 0.9098 0.1955; 0.1869 0.9131 0.4371; 0.0645 0.9096 0.6839; 0.1885 0.9065 0.9256; 0.3840 0.1056 0.1247; 0.3682 0.1062 0.3757; 0.3836 0.1051 0.6247; 0.3693 0.1032 0.8751; 0.3181 0.3420 0.1806; 0.4341 0.3397 0.4317; 0.3156 0.3388 0.6818; 0.4340 0.3391 0.9295; 0.3838 0.6059 0.1255; 0.3674 0.6057 0.3751; 0.3831 0.6045 0.6253; 0.3658 0.6057 0.8750; 0.3183 0.8411 0.1804; 0.4348 0.8403 0.4302; 0.3176 0.8390 0.6805; 0.4384 0.8380 0.9317; 0.6316 0.1463 0.1246; 0.6178 0.1455 0.3746; 0.6331 0.1451 0.6245; 0.6163 0.1437 0.8748; 0.5662 0.4111 0.1810; 0.6840 0.4108 0.4313; 0.5657 0.4101 0.6811; 0.6834 0.4118 0.9312; 0.6320 0.6447 0.1264; 0.6166 0.6459 0.3762; 0.6336 0.6445 0.6264; 0.6144 0.6433 0.8763; 0.5691 0.9098 0.1801; 0.6851 0.9109 0.4303; 0.5671 0.9102 0.6799; 0.6900 0.9098 0.9307; 0.8768 0.1145 0.1311; 0.8679 0.1047 0.3770; 0.8833 0.1047 0.6248; 0.8627 0.1108 0.8716; 0.8173 0.3450 0.1804; 0.9334 0.3397 0.4311; 0.8162 0.3399 0.6802; 0.9344 0.3411 0.9307; 0.8820 0.6082 0.1229; 0.8667 0.6059 0.3741; 0.8831 0.6023 0.6218; 0.8649 0.6089 0.8730; 0.8211 0.8446 0.1729; 0.9342 0.8375 0.4341; 0.8176 0.8378 0.6834", "F": "0.9345 0.8299 0.9264"}}, "notes_on_the_results": {"doubts": ["In r²SCAN, the tetragonal phase distorted past our own limits for counting it as that phase. It ended 0.30 Å rms from the pure tetragonal phase, with 0 atoms over 0.7 Å from its sites, and 32% of the way to the antipolar phase."]}, "run_times": ["one phase's search with PET-MAD, and its r²SCAN+rVV10 relaxations in our DFT code, 10 runs (96 atoms): 428 to 2,250 s each on 8 vCPUs (AMD EPYC, AMD EPYC 9755, Intel Xeon).", "tighter r²SCAN+rVV10 relaxations of the phases in our DFT code, 5 runs (96 atoms): 64 to 190 s each on 8 vCPUs (AMD EPYC, Intel Xeon).", "r²SCAN+rVV10 single points in our DFT code, with a search for lower electronic states and Bader charges (96 atoms): 2,820 s on 8 vCPUs (AMD EPYC).", "the phases, bands and saddle relaxed again in r²SCAN, in our DFT code, with steps from PET-MAD (96 atoms): 3,086 s on 8 vCPUs (Intel Xeon).", "tighter r²SCAN relaxations of the phases in our DFT code (96 atoms): 186 s on 8 vCPUs (AMD EPYC).", "r²SCAN single points in our DFT code, with a search for lower electronic states (96 atoms): 1,351 s on 8 vCPUs (Intel Xeon).", "the phases, bands and saddle relaxed again in PBEsol, in our DFT code, with steps from PET-MAD (96 atoms): 1,281 s on 8 vCPUs (AMD EPYC).", "tighter PBEsol relaxations of the phases in our DFT code (96 atoms): 371 s on 8 vCPUs (Intel Xeon).", "PBEsol single points in our DFT code, with a search for lower electronic states (96 atoms): 341 s on 8 vCPUs (Intel Xeon).", "the phases, bands and saddle relaxed again in LDA, in our DFT code, with steps from PET-MAD (96 atoms): 2,410 s on 8 vCPUs (AMD EPYC).", "tighter LDA relaxations of the phases in our DFT code (96 atoms): 197 s on 8 vCPUs (AMD EPYC).", "LDA single points in our DFT code, with a search for lower electronic states (96 atoms): 178 s on 8 vCPUs (AMD EPYC).", "HSE06 single points in our DFT code, with a search for lower electronic states (96 atoms): 5,445 s on 16 vCPUs (Intel Xeon).", "r²SCAN+rVV10 single points in our DFT code, with a search for lower electronic states (96 atoms): 323 s on 8 vCPUs (Intel Xeon).", "HSE06 single points in our DFT code, with a search for lower electronic states (96 atoms): 87 s on one H100."]}